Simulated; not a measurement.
{"material": "amorphous Y₀.₉Al₀.₁O₁.₅ on GaN", "family": "amorphous insulators on GaN and silicon carbide", "design": {"channel": "GaN", "host": "Y", "guest": "Al", "share": 0.1, "nitrogen": 0}, "what": "one periodic stack of amorphous Y₀.₉Al₀.₁O₁.₅ and GaN(0001), with two interfaces", "formula": "Al4Ga120Y38H18N120O72", "method": "Quenched from the melt with the learned potential PET-MAD, and partly relaxed in r²SCAN with the channel's inner planes held. The barriers use this stack's line-up, HSE06 edges for the channel, and dielectric-dependent PBE0 edges for the vibrating glass. The channel is two mirrored halves, whose backs are capped with hydrogen and face each other across a gap.", "check_against_measurements": {"summary": "Barriers for holes were compared with 18 photoemission values from three groups, mostly of simple oxides on GaN. A change of insulator within one group's values was 0.63 eV off, against 1.03 eV for predicting no change, but among the metal oxides alone it was hardly better than predicting no change. Barriers for electrons failed the same check (1.6 eV off, no better than no change), and oxynitrides, the interface's own dipole and the other properties are unchecked.", "properties": {"barrier for holes": {"bar": "missed, with an error in a change of 0.63 eV, where 0.5 was allowed and predicting no change gives 1.03", "least_change_taken_as_resolved": "0.65 eV"}}, "failed": {"barrier for electrons": "an error in a change of 1.63 eV, against a bar of 0.50 and 1.60 for predicting no change"}}, "known_limit": "Against 12 measured cases on GaN and SiC, ten of this method's conduction edges were within about 0.8 eV, as often high as low. MgO's was about 3 eV too low, and that of an oxide of Al and Ti 1.5 eV too high. So a change in the barrier for electrons between insulators was no better than predicting none.", "caveats": ["By our own rule, a cell is partly crystallised if its cations' strongest Bragg peak is over half a perfect crystal's. Glassy ones have 0.15 to 0.4 of it, and some lie between.", "The hybrid's gaps of these glasses can miss those of real films by about 2 eV either way. Silica's is 9.9 eV against a measured 8.9 (Afanas'ev and Stesmans, 2000), and MgO's barriers on GaN are 2.3 eV for holes and 0.1 for electrons, against a measured 1.2 and 2.8 (Supardan and colleagues, 2019)."], "quench_ps": 13.8, "partly_crystallised": false, "strongest_bragg_peak_of_the_cations": 0.248, "barriers_ev": {"electrons": 1.363, "holes": 1.325}, "r2scan_gap_at_one_k_point_ev": 2.211, "largest_force_left_ev_angstrom": 0.13, "structure_from_learned_potential": {"lattice_angstrom": [[9.567, 5.524, 0.0], [-9.567, 5.524, 0.0], [0.0, 0.0, 46.072]], "sites_fractional": [["Ga", 0.9975, 0.4992, 0.6065], ["Ga", 0.164, 0.8347, 0.6098], ["Ga", 0.9966, 0.9967, 0.6073], ["Ga", 0.1648, 0.3332, 0.6066], ["Ga", 0.3305, 0.6642, 0.6115], ["Ga", 0.3254, 0.1641, 0.6098], ["Ga", 0.5006, 0.4957, 0.6124], ["Ga", 0.6653, 0.8295, 0.6127], ["Ga", 0.4956, 0.9966, 0.6102], ["Ga", 0.6611, 0.3322, 0.6062], ["Ga", 0.8358, 0.6663, 0.6063], ["Ga", 0.829, 0.166, 0.6075], ["N", 0.1671, 0.6682, 0.5956], ["N", 0.331, 0.9993, 0.5958], ["N", 0.162, 0.1648, 0.5941], ["N", 0.3352, 0.5005, 0.5964], ["N", 0.4991, 0.8296, 0.5969], ["N", 0.4922, 0.3304, 0.5948], ["N", 0.6648, 0.6649, 0.5965], ["N", 0.827, 0.9966, 0.5958], ["N", 0.6619, 0.1626, 0.595], ["N", 0.8305, 0.4973, 0.5933], ["N", 0.0018, 0.8355, 0.5936], ["N", 0.9952, 0.3316, 0.5938], ["Ga", 0.1679, 0.6678, 0.553], ["Ga", 0.3332, 0.0001, 0.5532], ["Ga", 0.1666, 0.1663, 0.5522], ["Ga", 0.3348, 0.5011, 0.5535], ["Ga", 0.5002, 0.8326, 0.5539], ["Ga", 0.498, 0.3334, 0.5528], ["Ga", 0.6654, 0.6665, 0.5535], ["Ga", 0.8317, 0.9986, 0.5529], ["Ga", 0.6656, 0.1655, 0.5525], ["Ga", 0.8331, 0.4997, 0.5516], ["Ga", 0.0011, 0.834, 0.5519], ["Ga", 0.9992, 0.3329, 0.5518], ["N", 0.0, 0.5, 0.5387], ["N", 0.1667, 0.8333, 0.5387], ["N", 0.0, 0.0, 0.5387], ["N", 0.1667, 0.3333, 0.5387], ["N", 0.3333, 0.6667, 0.5387], ["N", 0.3333, 0.1667, 0.5387], ["N", 0.5, 0.5, 0.5387], ["N", 0.6667, 0.8333, 0.5387], ["N", 0.5, 0.0, 0.5387], ["N", 0.6667, 0.3333, 0.5387], ["N", 0.8333, 0.6667, 0.5387], ["N", 0.8333, 0.1667, 0.5387], ["Ga", 0.0, 0.5, 0.4962], ["Ga", 0.1667, 0.8333, 0.4962], ["Ga", 0.0, 0.0, 0.4962], ["Ga", 0.1667, 0.3333, 0.4962], ["Ga", 0.3333, 0.6667, 0.4962], ["Ga", 0.3333, 0.1667, 0.4962], ["Ga", 0.5, 0.5, 0.4962], ["Ga", 0.6667, 0.8333, 0.4962], ["Ga", 0.5, 0.0, 0.4962], ["Ga", 0.6667, 0.3333, 0.4962], ["Ga", 0.8333, 0.6667, 0.4962], ["Ga", 0.8333, 0.1667, 0.4962], ["N", 0.1667, 0.6667, 0.4824], ["N", 0.3333, 1.0, 0.4824], ["N", 0.1667, 0.1667, 0.4824], ["N", 0.3333, 0.5, 0.4824], ["N", 0.5, 0.8333, 0.4824], ["N", 0.5, 0.3333, 0.4824], ["N", 0.6667, 0.6667, 0.4824], ["N", 0.8333, 1.0, 0.4824], ["N", 0.6667, 0.1667, 0.4824], ["N", 0.8333, 0.5, 0.4824], ["N", 0.0, 0.8333, 0.4824], ["N", 1.0, 0.3333, 0.4824], ["Ga", 0.1667, 0.6667, 0.4399], ["Ga", 0.3333, 1.0, 0.4399], ["Ga", 0.1667, 0.1667, 0.4399], ["Ga", 0.3333, 0.5, 0.4399], ["Ga", 0.5, 0.8333, 0.4399], ["Ga", 0.5, 0.3333, 0.4399], ["Ga", 0.6667, 0.6667, 0.4399], ["Ga", 0.8333, 1.0, 0.4399], ["Ga", 0.6667, 0.1667, 0.4399], ["Ga", 0.8333, 0.5, 0.4399], ["Ga", 0.0, 0.8333, 0.4399], ["Ga", 1.0, 0.3333, 0.4399], ["N", 0.0, 0.5, 0.426], ["N", 0.1667, 0.8333, 0.426], ["N", 0.0, 0.0, 0.426], ["N", 0.1667, 0.3333, 0.426], ["N", 0.3333, 0.6667, 0.426], ["N", 0.3333, 0.1667, 0.426], ["N", 0.5, 0.5, 0.426], ["N", 0.6667, 0.8333, 0.426], ["N", 0.5, 0.0, 0.426], ["N", 0.6667, 0.3333, 0.426], ["N", 0.8333, 0.6667, 0.426], ["N", 0.8333, 0.1667, 0.426], ["Ga", 0.0, 0.5, 0.3835], ["Ga", 0.1667, 0.8333, 0.3835], ["Ga", 0.0, 0.0, 0.3835], ["Ga", 0.1667, 0.3333, 0.3835], ["Ga", 0.3333, 0.6667, 0.3835], ["Ga", 0.3333, 0.1667, 0.3835], ["Ga", 0.5, 0.5, 0.3835], ["Ga", 0.6667, 0.8333, 0.3835], ["Ga", 0.5, 0.0, 0.3835], ["Ga", 0.6667, 0.3333, 0.3835], ["Ga", 0.8333, 0.6667, 0.3835], ["Ga", 0.8333, 0.1667, 0.3835], ["N", 0.1667, 0.6667, 0.3696], ["N", 0.3333, 1.0, 0.3696], ["N", 0.1667, 0.1667, 0.3696], ["N", 0.3333, 0.5, 0.3696], ["N", 0.5, 0.8333, 0.3696], ["N", 0.5, 0.3333, 0.3696], ["N", 0.6667, 0.6667, 0.3696], ["N", 0.8333, 1.0, 0.3696], ["N", 0.6667, 0.1667, 0.3696], ["N", 0.8333, 0.5, 0.3696], ["N", 0.0, 0.8333, 0.3696], ["N", 1.0, 0.3333, 0.3696], ["H", 0.3333, 1.0, 0.3475], ["H", 0.1667, 0.1667, 0.3475], ["H", 0.3333, 0.5, 0.3475], ["H", 0.5, 0.8333, 0.3475], ["H", 0.6667, 0.6667, 0.3475], ["H", 0.6667, 0.1667, 0.3475], ["H", 0.8333, 0.5, 0.3475], ["H", 0.0, 0.8333, 0.3475], ["H", 1.0, 0.3333, 0.3475], ["Ga", 0.9985, 0.4953, 0.0005], ["Ga", 0.1711, 0.834, 0.9982], ["Ga", 0.001, 0.001, 0.999], ["Ga", 0.1697, 0.3346, 0.9987], ["Ga", 0.3375, 0.6722, 0.9977], ["Ga", 0.335, 0.1701, 0.0008], ["Ga", 0.5053, 0.4977, 0.9978], ["Ga", 0.6666, 0.8261, 0.9977], ["Ga", 0.509, 0.0075, 0.0009], ["Ga", 0.6705, 0.3383, 0.0041], ["Ga", 0.8379, 0.6674, 0.9988], ["Ga", 0.8395, 0.1671, 0.0019], ["N", 0.1686, 0.6668, 0.0125], ["N", 0.3364, 0.0008, 0.0129], ["N", 0.1664, 0.1678, 0.0138], ["N", 0.3391, 0.5039, 0.0117], ["N", 0.5044, 0.8361, 0.0128], ["N", 0.5002, 0.3342, 0.0149], ["N", 0.669, 0.6632, 0.0132], ["N", 0.8322, 0.9958, 0.0132], ["N", 0.6741, 0.1703, 0.0155], ["N", 0.8385, 0.5044, 0.0152], ["N", 0.0054, 0.8358, 0.0127], ["N", 0.0046, 0.3331, 0.0145], ["Ga", 0.1675, 0.6671, 0.0556], ["Ga", 0.3333, 0.9998, 0.056], ["Ga", 0.1661, 0.1669, 0.0561], ["Ga", 0.3345, 0.5008, 0.0551], ["Ga", 0.5009, 0.8332, 0.0556], ["Ga", 0.4994, 0.3341, 0.0569], ["Ga", 0.6669, 0.6659, 0.0556], ["Ga", 0.8329, 0.9985, 0.0559], ["Ga", 0.6676, 0.1667, 0.0573], ["Ga", 0.8348, 0.5017, 0.0569], ["Ga", 0.0008, 0.8336, 0.0556], ["Ga", 0.0011, 0.3335, 0.0566], ["N", 0.0, 0.5, 0.0703], ["N", 0.1667, 0.8333, 0.0703], ["N", 0.0, 0.0, 0.0703], ["N", 0.1667, 0.3333, 0.0703], ["N", 0.3333, 0.6667, 0.0703], ["N", 0.3333, 0.1667, 0.0703], ["N", 0.5, 0.5, 0.0703], ["N", 0.6667, 0.8333, 0.0703], ["N", 0.5, 0.0, 0.0703], ["N", 0.6667, 0.3333, 0.0703], ["N", 0.8333, 0.6667, 0.0703], ["N", 0.8333, 0.1667, 0.0703], ["Ga", 0.0, 0.5, 0.1127], ["Ga", 0.1667, 0.8333, 0.1127], ["Ga", 0.0, 0.0, 0.1127], ["Ga", 0.1667, 0.3333, 0.1127], ["Ga", 0.3333, 0.6667, 0.1127], ["Ga", 0.3333, 0.1667, 0.1127], ["Ga", 0.5, 0.5, 0.1127], ["Ga", 0.6667, 0.8333, 0.1127], ["Ga", 0.5, 0.0, 0.1127], ["Ga", 0.6667, 0.3333, 0.1127], ["Ga", 0.8333, 0.6667, 0.1127], ["Ga", 0.8333, 0.1667, 0.1127], ["N", 0.1667, 0.6667, 0.1266], ["N", 0.3333, 1.0, 0.1266], ["N", 0.1667, 0.1667, 0.1266], ["N", 0.3333, 0.5, 0.1266], ["N", 0.5, 0.8333, 0.1266], ["N", 0.5, 0.3333, 0.1266], ["N", 0.6667, 0.6667, 0.1266], ["N", 0.8333, 1.0, 0.1266], ["N", 0.6667, 0.1667, 0.1266], ["N", 0.8333, 0.5, 0.1266], ["N", 0.0, 0.8333, 0.1266], ["N", 1.0, 0.3333, 0.1266], ["Ga", 0.1667, 0.6667, 0.1691], ["Ga", 0.3333, 1.0, 0.1691], ["Ga", 0.1667, 0.1667, 0.1691], ["Ga", 0.3333, 0.5, 0.1691], ["Ga", 0.5, 0.8333, 0.1691], ["Ga", 0.5, 0.3333, 0.1691], ["Ga", 0.6667, 0.6667, 0.1691], ["Ga", 0.8333, 1.0, 0.1691], ["Ga", 0.6667, 0.1667, 0.1691], ["Ga", 0.8333, 0.5, 0.1691], ["Ga", 0.0, 0.8333, 0.1691], ["Ga", 1.0, 0.3333, 0.1691], ["N", 0.0, 0.5, 0.183], ["N", 0.1667, 0.8333, 0.183], ["N", 0.0, 0.0, 0.183], ["N", 0.1667, 0.3333, 0.183], ["N", 0.3333, 0.6667, 0.183], ["N", 0.3333, 0.1667, 0.183], ["N", 0.5, 0.5, 0.183], ["N", 0.6667, 0.8333, 0.183], ["N", 0.5, 0.0, 0.183], ["N", 0.6667, 0.3333, 0.183], ["N", 0.8333, 0.6667, 0.183], ["N", 0.8333, 0.1667, 0.183], ["Ga", 0.0, 0.5, 0.2255], ["Ga", 0.1667, 0.8333, 0.2255], ["Ga", 0.0, 0.0, 0.2255], ["Ga", 0.1667, 0.3333, 0.2255], ["Ga", 0.3333, 0.6667, 0.2255], ["Ga", 0.3333, 0.1667, 0.2255], ["Ga", 0.5, 0.5, 0.2255], ["Ga", 0.6667, 0.8333, 0.2255], ["Ga", 0.5, 0.0, 0.2255], ["Ga", 0.6667, 0.3333, 0.2255], ["Ga", 0.8333, 0.6667, 0.2255], ["Ga", 0.8333, 0.1667, 0.2255], ["N", 0.1667, 0.6667, 0.2394], ["N", 0.3333, 1.0, 0.2394], ["N", 0.1667, 0.1667, 0.2394], ["N", 0.3333, 0.5, 0.2394], ["N", 0.5, 0.8333, 0.2394], ["N", 0.5, 0.3333, 0.2394], ["N", 0.6667, 0.6667, 0.2394], ["N", 0.8333, 1.0, 0.2394], ["N", 0.6667, 0.1667, 0.2394], ["N", 0.8333, 0.5, 0.2394], ["N", 0.0, 0.8333, 0.2394], ["N", 1.0, 0.3333, 0.2394], ["H", 0.3333, 1.0, 0.2615], ["H", 0.1667, 0.1667, 0.2615], ["H", 0.3333, 0.5, 0.2615], ["H", 0.5, 0.8333, 0.2615], ["H", 0.6667, 0.6667, 0.2615], ["H", 0.6667, 0.1667, 0.2615], ["H", 0.8333, 0.5, 0.2615], ["H", 0.0, 0.8333, 0.2615], ["H", 1.0, 0.3333, 0.2615], ["O", 0.4922, 0.8249, 0.7036], ["Y", 0.2187, 0.6444, 0.8669], ["Y", 0.3637, 0.1433, 0.7442], ["O", 0.15, 0.5708, 0.8174], ["Y", 0.0086, 0.6404, 0.9348], ["O", 0.2352, 0.3766, 0.8954], ["O", 0.4141, 0.6323, 0.8456], ["Y", 0.195, 0.1819, 0.8027], ["O", 0.8572, 0.5602, 0.6909], ["O", 0.7751, 0.8035, 0.8379], ["Y", 0.3504, 0.5195, 0.9352], ["O", 0.5132, 0.4909, 0.6527], ["O", 0.3457, 0.8679, 0.8144], ["O", 0.1258, 0.6582, 0.6938], ["Y", 0.5544, 0.0504, 0.8098], ["O", 0.3003, 0.4959, 0.7057], ["O", 0.7586, 0.6836, 0.7807], ["O", 0.7464, 0.0468, 0.723], ["O", 0.9794, 0.4727, 0.961], ["Al", 0.9935, 0.1618, 0.659], ["Y", 0.6115, 0.5031, 0.7544], ["O", 0.0444, 0.1672, 0.6947], ["O", 0.711, 0.264, 0.9145], ["O", 0.6696, 0.33, 0.9647], ["Y", 0.9878, 0.8699, 0.7579], ["O", 0.1165, 0.5533, 0.9075], ["Y", 0.3294, 0.0092, 0.8676], ["O", 0.5045, 0.625, 0.9013], ["O", 0.9226, 0.1651, 0.8993], ["Y", 0.8075, 0.35, 0.6745], ["O", 0.8605, 0.343, 0.8502], ["Y", 0.7087, 0.2149, 0.7443], ["O", 0.8526, 0.9578, 0.7626], ["O", 0.9528, 0.3631, 0.7142], ["Y", 0.6561, 0.0052, 0.6795], ["O", 0.8383, 0.1739, 0.9601], ["Y", 0.9409, 0.8032, 0.8698], ["O", 0.6328, 0.9654, 0.9083], ["O", 0.2875, 0.2315, 0.8461], ["Y", 0.8158, 0.9821, 0.933], ["O", 0.3008, 0.1572, 0.6494], ["O", 0.5727, 0.4222, 0.8955], ["O", 0.7603, 0.434, 0.7492], ["Y", 0.7959, 0.729, 0.6815], ["O", 0.1796, 0.8367, 0.9558], ["Al", 0.0087, 0.6586, 0.6646], ["O", 0.1283, 0.3194, 0.6456], ["Y", 0.3232, 0.8498, 0.6816], ["O", 0.0929, 0.953, 0.8013], ["Y", 0.7446, 0.4482, 0.8641], ["Y", 0.0193, 0.3458, 0.9293], ["Y", 0.6265, 0.8289, 0.7454], ["O", 0.1113, 0.0043, 0.8895], ["O", 0.1427, 0.0954, 0.7445], ["O", 0.881, 0.6833, 0.6444], ["Y", 0.4329, 0.4503, 0.8651], ["O", 0.6133, 0.5039, 0.8352], ["O", 0.6429, 0.6654, 0.7169], ["Al", 0.7018, 0.202, 0.9502], ["O", 0.3769, 0.0612, 0.9126], ["O", 0.8506, 0.6636, 0.959], ["Y", 0.9707, 0.5651, 0.7311], ["O", 0.8648, 0.6193, 0.8975], ["O", 0.4887, 0.9809, 0.65], ["O", 0.3298, 0.1826, 0.9611], ["O", 0.3499, 0.6937, 0.9573], ["O", 0.6702, 0.8222, 0.6545], ["Y", 0.4237, 0.886, 0.9294], ["Y", 0.9677, 0.158, 0.7393], ["O", 0.8047, 0.1864, 0.7853], ["Y", 0.9779, 0.3426, 0.812], ["O", 0.1515, 0.8263, 0.6507], ["O", 0.9862, 0.0067, 0.6476], ["O", 0.6293, 0.1966, 0.6978], ["Y", 0.3006, 0.4087, 0.7469], ["O", 0.5459, 0.048, 0.9611], ["Y", 0.0985, 0.1835, 0.8733], ["O", 0.9747, 0.8432, 0.7078], ["Al", 0.749, 0.6526, 0.8183], ["O", 0.0087, 0.169, 0.8283], ["Y", 0.7253, 0.1499, 0.877], ["O", 0.3193, 0.6508, 0.6521], ["O", 0.6522, 0.329, 0.6453], ["Y", 0.1347, 0.0247, 0.6845], ["O", 0.7927, 0.8306, 0.8989], ["Y", 0.1748, 0.0159, 0.9365], ["O", 0.6707, 0.8026, 0.9581], ["O", 0.6789, 0.9955, 0.8425], ["Y", 0.3867, 0.6914, 0.803], ["Y", 0.8081, 0.9775, 0.8091], ["O", 0.0658, 0.7224, 0.7638], ["O", 0.5441, 0.1523, 0.8512], ["Y", 0.4774, 0.6338, 0.6804], ["Y", 0.6924, 0.6383, 0.9269], ["O", 0.3863, 0.8361, 0.8825], ["O", 0.509, 0.483, 0.9564], ["O", 0.4522, 0.3423, 0.7197], ["O", 0.5873, 0.8785, 0.7888], ["Y", 0.1112, 0.7573, 0.811], ["O", 0.515, 0.1121, 0.7666], ["O", 0.839, 0.1689, 0.6504], ["O", 0.3227, 0.0347, 0.7015], ["O", 0.3915, 0.3129, 0.7762], ["Y", 0.4819, 0.2745, 0.6759], ["Y", 0.5102, 0.2809, 0.9319], ["O", 0.995, 0.5046, 0.647], ["O", 0.4472, 0.6072, 0.7647], ["O", 0.1407, 0.7971, 0.8595], ["O", 0.9985, 0.0075, 0.9588], ["Y", 0.1389, 0.4677, 0.6792], ["Y", 0.599, 0.8097, 0.873], ["O", 0.1701, 0.3507, 0.9588], ["O", 0.1135, 0.3131, 0.7741], ["O", 0.8903, 0.638, 0.8325]]}, "structure_after_r2scan": {"lattice_angstrom": [[9.567, 5.524, 0.0], [-9.567, 5.524, 0.0], [0.0, 0.0, 46.072]], "sites_fractional": [["Ga", 0.9971, 0.4997, 0.6067], ["Ga", 0.1639, 0.8349, 0.6099], ["Ga", 0.9959, 0.997, 0.6072], ["Ga", 0.1645, 0.3333, 0.6072], ["Ga", 0.3302, 0.6647, 0.6118], ["Ga", 0.3251, 0.1639, 0.6097], ["Ga", 0.501, 0.4968, 0.6126], ["Ga", 0.6651, 0.8297, 0.613], ["Ga", 0.4955, 0.9968, 0.6106], ["Ga", 0.6608, 0.3327, 0.6066], ["Ga", 0.8358, 0.6671, 0.6067], ["Ga", 0.8292, 0.1665, 0.6078], ["N", 0.1668, 0.6684, 0.5958], ["N", 0.3311, 0.9992, 0.5959], ["N", 0.1618, 0.1655, 0.5942], ["N", 0.3349, 0.5008, 0.5967], ["N", 0.499, 0.8298, 0.5972], ["N", 0.4923, 0.331, 0.5951], ["N", 0.6651, 0.6657, 0.5967], ["N", 0.8264, 0.9971, 0.5958], ["N", 0.6622, 0.1633, 0.5953], ["N", 0.8303, 0.498, 0.5936], ["N", 0.0018, 0.8357, 0.5937], ["N", 0.9953, 0.3321, 0.5942], ["Ga", 0.1679, 0.6678, 0.553], ["Ga", 0.3332, 0.0, 0.5533], ["Ga", 0.1666, 0.1665, 0.5523], ["Ga", 0.3347, 0.5011, 0.5536], ["Ga", 0.5002, 0.8326, 0.554], ["Ga", 0.498, 0.3335, 0.5529], ["Ga", 0.6655, 0.6666, 0.5536], ["Ga", 0.8314, 0.9987, 0.553], ["Ga", 0.6656, 0.1655, 0.5527], ["Ga", 0.833, 0.4998, 0.5518], ["Ga", 0.0011, 0.834, 0.552], ["Ga", 0.9993, 0.333, 0.552], ["N", 0.0, 0.5, 0.5387], ["N", 0.1667, 0.8333, 0.5387], ["N", 0.0, 0.0, 0.5387], ["N", 0.1667, 0.3333, 0.5387], ["N", 0.3333, 0.6667, 0.5387], ["N", 0.3333, 0.1667, 0.5387], ["N", 0.5, 0.5, 0.5387], ["N", 0.6667, 0.8333, 0.5387], ["N", 0.5, 0.0, 0.5387], ["N", 0.6667, 0.3333, 0.5387], ["N", 0.8333, 0.6667, 0.5387], ["N", 0.8333, 0.1667, 0.5387], ["Ga", 0.0, 0.5, 0.4962], ["Ga", 0.1667, 0.8333, 0.4962], ["Ga", 0.0, 0.0, 0.4962], ["Ga", 0.1667, 0.3333, 0.4962], ["Ga", 0.3333, 0.6667, 0.4962], ["Ga", 0.3333, 0.1667, 0.4962], ["Ga", 0.5, 0.5, 0.4962], ["Ga", 0.6667, 0.8333, 0.4962], ["Ga", 0.5, 0.0, 0.4962], ["Ga", 0.6667, 0.3333, 0.4962], ["Ga", 0.8333, 0.6667, 0.4962], ["Ga", 0.8333, 0.1667, 0.4962], ["N", 0.1667, 0.6667, 0.4824], ["N", 0.3333, 1.0, 0.4824], ["N", 0.1667, 0.1667, 0.4824], ["N", 0.3333, 0.5, 0.4824], ["N", 0.5, 0.8333, 0.4824], ["N", 0.5, 0.3333, 0.4824], ["N", 0.6667, 0.6667, 0.4824], ["N", 0.8333, 1.0, 0.4824], ["N", 0.6667, 0.1667, 0.4824], ["N", 0.8333, 0.5, 0.4824], ["N", 0.0, 0.8333, 0.4824], ["N", 1.0, 0.3333, 0.4824], ["Ga", 0.1667, 0.6667, 0.4399], ["Ga", 0.3333, 1.0, 0.4399], ["Ga", 0.1667, 0.1667, 0.4399], ["Ga", 0.3333, 0.5, 0.4399], ["Ga", 0.5, 0.8333, 0.4399], ["Ga", 0.5, 0.3333, 0.4399], ["Ga", 0.6667, 0.6667, 0.4399], ["Ga", 0.8333, 1.0, 0.4399], ["Ga", 0.6667, 0.1667, 0.4399], ["Ga", 0.8333, 0.5, 0.4399], ["Ga", 0.0, 0.8333, 0.4399], ["Ga", 1.0, 0.3333, 0.4399], ["N", 0.0, 0.5, 0.426], ["N", 0.1667, 0.8333, 0.426], ["N", 0.0, 0.0, 0.426], ["N", 0.1667, 0.3333, 0.426], ["N", 0.3333, 0.6667, 0.426], ["N", 0.3333, 0.1667, 0.426], ["N", 0.5, 0.5, 0.426], ["N", 0.6667, 0.8333, 0.426], ["N", 0.5, 0.0, 0.426], ["N", 0.6667, 0.3333, 0.426], ["N", 0.8333, 0.6667, 0.426], ["N", 0.8333, 0.1667, 0.426], ["Ga", 0.0, 0.5, 0.3835], ["Ga", 0.1667, 0.8333, 0.3835], ["Ga", 0.0, 0.0, 0.3835], ["Ga", 0.1667, 0.3333, 0.3835], ["Ga", 0.3333, 0.6667, 0.3835], ["Ga", 0.3333, 0.1667, 0.3835], ["Ga", 0.5, 0.5, 0.3835], ["Ga", 0.6667, 0.8333, 0.3835], ["Ga", 0.5, 0.0, 0.3835], ["Ga", 0.6667, 0.3333, 0.3835], ["Ga", 0.8333, 0.6667, 0.3835], ["Ga", 0.8333, 0.1667, 0.3835], ["N", 0.1667, 0.6667, 0.3696], ["N", 0.3333, 1.0, 0.3696], ["N", 0.1667, 0.1667, 0.3696], ["N", 0.3333, 0.5, 0.3696], ["N", 0.5, 0.8333, 0.3696], ["N", 0.5, 0.3333, 0.3696], ["N", 0.6667, 0.6667, 0.3696], ["N", 0.8333, 1.0, 0.3696], ["N", 0.6667, 0.1667, 0.3696], ["N", 0.8333, 0.5, 0.3696], ["N", 0.0, 0.8333, 0.3696], ["N", 1.0, 0.3333, 0.3696], ["H", 0.3333, 1.0, 0.3475], ["H", 0.1667, 0.1667, 0.3475], ["H", 0.3333, 0.5, 0.3475], ["H", 0.5, 0.8333, 0.3475], ["H", 0.6667, 0.6667, 0.3475], ["H", 0.6667, 0.1667, 0.3475], ["H", 0.8333, 0.5, 0.3475], ["H", 0.0, 0.8333, 0.3475], ["H", 1.0, 0.3333, 0.3475], ["Ga", 0.9979, 0.4956, 0.0007], ["Ga", 0.1699, 0.8338, 0.9983], ["Ga", 0.0012, 0.0015, 0.9989], ["Ga", 0.1695, 0.3352, 0.9989], ["Ga", 0.3373, 0.6724, 0.9983], ["Ga", 0.3346, 0.1701, 0.0006], ["Ga", 0.5048, 0.4982, 0.9979], ["Ga", 0.6665, 0.8269, 0.9978], ["Ga", 0.5084, 0.007, 0.0011], ["Ga", 0.6695, 0.3379, 0.0039], ["Ga", 0.837, 0.6676, 0.9989], ["Ga", 0.839, 0.1676, 0.0019], ["N", 0.1679, 0.6669, 0.0127], ["N", 0.3361, 0.0009, 0.013], ["N", 0.1667, 0.1683, 0.0138], ["N", 0.339, 0.5041, 0.0121], ["N", 0.5046, 0.8365, 0.0131], ["N", 0.4996, 0.3343, 0.0149], ["N", 0.6686, 0.6637, 0.0133], ["N", 0.8326, 0.9968, 0.0132], ["N", 0.6738, 0.1705, 0.0156], ["N", 0.8374, 0.5041, 0.0152], ["N", 0.0047, 0.836, 0.0129], ["N", 0.0042, 0.3334, 0.0146], ["Ga", 0.1672, 0.6671, 0.0556], ["Ga", 0.3332, 0.9998, 0.0559], ["Ga", 0.1661, 0.167, 0.056], ["Ga", 0.3346, 0.5008, 0.0551], ["Ga", 0.501, 0.8334, 0.0557], ["Ga", 0.4992, 0.3341, 0.0567], ["Ga", 0.6668, 0.6659, 0.0556], ["Ga", 0.8329, 0.9987, 0.0558], ["Ga", 0.6677, 0.1669, 0.0572], ["Ga", 0.8345, 0.5016, 0.0568], ["Ga", 0.0007, 0.8337, 0.0555], ["Ga", 0.001, 0.3335, 0.0566], ["N", 0.0, 0.5, 0.0703], ["N", 0.1667, 0.8333, 0.0703], ["N", 0.0, 0.0, 0.0703], ["N", 0.1667, 0.3333, 0.0703], ["N", 0.3333, 0.6667, 0.0703], ["N", 0.3333, 0.1667, 0.0703], ["N", 0.5, 0.5, 0.0703], ["N", 0.6667, 0.8333, 0.0703], ["N", 0.5, 0.0, 0.0703], ["N", 0.6667, 0.3333, 0.0703], ["N", 0.8333, 0.6667, 0.0703], ["N", 0.8333, 0.1667, 0.0703], ["Ga", 0.0, 0.5, 0.1127], ["Ga", 0.1667, 0.8333, 0.1127], ["Ga", 0.0, 0.0, 0.1127], ["Ga", 0.1667, 0.3333, 0.1127], ["Ga", 0.3333, 0.6667, 0.1127], ["Ga", 0.3333, 0.1667, 0.1127], ["Ga", 0.5, 0.5, 0.1127], ["Ga", 0.6667, 0.8333, 0.1127], ["Ga", 0.5, 0.0, 0.1127], ["Ga", 0.6667, 0.3333, 0.1127], ["Ga", 0.8333, 0.6667, 0.1127], ["Ga", 0.8333, 0.1667, 0.1127], ["N", 0.1667, 0.6667, 0.1266], ["N", 0.3333, 1.0, 0.1266], ["N", 0.1667, 0.1667, 0.1266], ["N", 0.3333, 0.5, 0.1266], ["N", 0.5, 0.8333, 0.1266], ["N", 0.5, 0.3333, 0.1266], ["N", 0.6667, 0.6667, 0.1266], ["N", 0.8333, 1.0, 0.1266], ["N", 0.6667, 0.1667, 0.1266], ["N", 0.8333, 0.5, 0.1266], ["N", 0.0, 0.8333, 0.1266], ["N", 1.0, 0.3333, 0.1266], ["Ga", 0.1667, 0.6667, 0.1691], ["Ga", 0.3333, 1.0, 0.1691], ["Ga", 0.1667, 0.1667, 0.1691], ["Ga", 0.3333, 0.5, 0.1691], ["Ga", 0.5, 0.8333, 0.1691], ["Ga", 0.5, 0.3333, 0.1691], ["Ga", 0.6667, 0.6667, 0.1691], ["Ga", 0.8333, 1.0, 0.1691], ["Ga", 0.6667, 0.1667, 0.1691], ["Ga", 0.8333, 0.5, 0.1691], ["Ga", 0.0, 0.8333, 0.1691], ["Ga", 1.0, 0.3333, 0.1691], ["N", 0.0, 0.5, 0.183], ["N", 0.1667, 0.8333, 0.183], ["N", 0.0, 0.0, 0.183], ["N", 0.1667, 0.3333, 0.183], ["N", 0.3333, 0.6667, 0.183], ["N", 0.3333, 0.1667, 0.183], ["N", 0.5, 0.5, 0.183], ["N", 0.6667, 0.8333, 0.183], ["N", 0.5, 0.0, 0.183], ["N", 0.6667, 0.3333, 0.183], ["N", 0.8333, 0.6667, 0.183], ["N", 0.8333, 0.1667, 0.183], ["Ga", 0.0, 0.5, 0.2255], ["Ga", 0.1667, 0.8333, 0.2255], ["Ga", 0.0, 0.0, 0.2255], ["Ga", 0.1667, 0.3333, 0.2255], ["Ga", 0.3333, 0.6667, 0.2255], ["Ga", 0.3333, 0.1667, 0.2255], ["Ga", 0.5, 0.5, 0.2255], ["Ga", 0.6667, 0.8333, 0.2255], ["Ga", 0.5, 0.0, 0.2255], ["Ga", 0.6667, 0.3333, 0.2255], ["Ga", 0.8333, 0.6667, 0.2255], ["Ga", 0.8333, 0.1667, 0.2255], ["N", 0.1667, 0.6667, 0.2394], ["N", 0.3333, 1.0, 0.2394], ["N", 0.1667, 0.1667, 0.2394], ["N", 0.3333, 0.5, 0.2394], ["N", 0.5, 0.8333, 0.2394], ["N", 0.5, 0.3333, 0.2394], ["N", 0.6667, 0.6667, 0.2394], ["N", 0.8333, 1.0, 0.2394], ["N", 0.6667, 0.1667, 0.2394], ["N", 0.8333, 0.5, 0.2394], ["N", 0.0, 0.8333, 0.2394], ["N", 1.0, 0.3333, 0.2394], ["H", 0.3333, 1.0, 0.2615], ["H", 0.1667, 0.1667, 0.2615], ["H", 0.3333, 0.5, 0.2615], ["H", 0.5, 0.8333, 0.2615], ["H", 0.6667, 0.6667, 0.2615], ["H", 0.6667, 0.1667, 0.2615], ["H", 0.8333, 0.5, 0.2615], ["H", 0.0, 0.8333, 0.2615], ["H", 1.0, 0.3333, 0.2615], ["O", 0.4902, 0.8258, 0.7042], ["Y", 0.2146, 0.6368, 0.8677], ["Y", 0.3592, 0.1482, 0.7438], ["O", 0.1489, 0.575, 0.818], ["Y", 0.0052, 0.6396, 0.9348], ["O", 0.2324, 0.378, 0.8956], ["O", 0.4117, 0.6346, 0.8456], ["Y", 0.1847, 0.1814, 0.8016], ["O", 0.8537, 0.5597, 0.6912], ["O", 0.7691, 0.8036, 0.8384], ["Y", 0.3487, 0.5197, 0.9353], ["O", 0.5129, 0.4931, 0.6531], ["O", 0.3445, 0.8799, 0.8172], ["O", 0.1225, 0.6606, 0.6943], ["Y", 0.5566, 0.061, 0.81], ["O", 0.2959, 0.4978, 0.7062], ["O", 0.7503, 0.6842, 0.7811], ["O", 0.7434, 0.0488, 0.7237], ["O", 0.9771, 0.473, 0.9613], ["Al", 0.9942, 0.1618, 0.6595], ["Y", 0.6066, 0.5014, 0.7549], ["O", 0.0428, 0.1604, 0.6951], ["O", 0.7089, 0.2629, 0.9146], ["O", 0.6646, 0.3249, 0.9647], ["Y", 0.9809, 0.8686, 0.759], ["O", 0.1207, 0.5569, 0.9093], ["Y", 0.3324, 0.9963, 0.8674], ["O", 0.5023, 0.6276, 0.9017], ["O", 0.9243, 0.1666, 0.8995], ["Y", 0.8058, 0.3498, 0.6749], ["O", 0.8649, 0.35, 0.8514], ["Y", 0.7042, 0.2161, 0.7446], ["O", 0.8476, 0.9596, 0.7634], ["O", 0.9518, 0.3657, 0.7145], ["Y", 0.6549, 0.005, 0.6799], ["O", 0.8373, 0.1741, 0.9602], ["Y", 0.9392, 0.8043, 0.8696], ["O", 0.6335, 0.9678, 0.9084], ["O", 0.2818, 0.2482, 0.844], ["Y", 0.8168, 0.983, 0.9328], ["O", 0.3005, 0.1551, 0.6493], ["O", 0.5681, 0.423, 0.8956], ["O", 0.7577, 0.4352, 0.7499], ["Y", 0.7894, 0.7255, 0.6821], ["O", 0.1754, 0.8354, 0.9563], ["Al", 0.0055, 0.6593, 0.6649], ["O", 0.1292, 0.3199, 0.6464], ["Y", 0.3221, 0.8498, 0.6819], ["O", 0.0777, 0.9492, 0.8036], ["Y", 0.7403, 0.4481, 0.8644], ["Y", 0.0187, 0.3469, 0.9295], ["Y", 0.6214, 0.8295, 0.746], ["O", 0.1129, 0.0067, 0.8887], ["O", 0.1379, 0.0949, 0.7482], ["O", 0.8791, 0.6859, 0.645], ["Y", 0.431, 0.4541, 0.8647], ["O", 0.6111, 0.5047, 0.8354], ["O", 0.6371, 0.6646, 0.7178], ["Al", 0.6987, 0.1987, 0.95], ["O", 0.3755, 0.0551, 0.9128], ["O", 0.8475, 0.662, 0.9593], ["Y", 0.9674, 0.5675, 0.7314], ["O", 0.8612, 0.6196, 0.8977], ["O", 0.4879, 0.982, 0.6505], ["O", 0.3288, 0.1792, 0.9608], ["O", 0.351, 0.6934, 0.9582], ["O", 0.6678, 0.8222, 0.655], ["Y", 0.423, 0.8824, 0.9296], ["Y", 0.9648, 0.1568, 0.7389], ["O", 0.7942, 0.1898, 0.787], ["Y", 0.974, 0.3465, 0.812], ["O", 0.1494, 0.8272, 0.6511], ["O", 0.9851, 0.0073, 0.6473], ["O", 0.6269, 0.1968, 0.6982], ["Y", 0.2956, 0.4174, 0.748], ["O", 0.5453, 0.0437, 0.9614], ["Y", 0.0981, 0.1855, 0.8725], ["O", 0.969, 0.8419, 0.7088], ["Al", 0.7449, 0.6541, 0.8187], ["O", 0.001, 0.1711, 0.8282], ["Y", 0.7296, 0.1531, 0.8771], ["O", 0.318, 0.6524, 0.6526], ["O", 0.6513, 0.3296, 0.6458], ["Y", 0.1307, 0.0157, 0.683], ["O", 0.7918, 0.8311, 0.8991], ["Y", 0.1741, 0.0147, 0.9358], ["O", 0.6719, 0.8049, 0.9584], ["O", 0.674, 0.9965, 0.8429], ["Y", 0.3836, 0.7004, 0.8039], ["Y", 0.8039, 0.979, 0.8097], ["O", 0.0594, 0.7218, 0.7651], ["O", 0.5465, 0.1573, 0.8524], ["Y", 0.4742, 0.6331, 0.681], ["Y", 0.6899, 0.6386, 0.9268], ["O", 0.3843, 0.8298, 0.883], ["O", 0.5074, 0.4832, 0.9568], ["O", 0.4521, 0.3447, 0.7193], ["O", 0.583, 0.8851, 0.7892], ["Y", 0.1074, 0.7586, 0.8122], ["O", 0.5099, 0.1187, 0.7667], ["O", 0.8398, 0.1705, 0.6512], ["O", 0.3175, 0.0329, 0.7022], ["O", 0.3872, 0.3208, 0.7755], ["Y", 0.48, 0.2745, 0.6759], ["Y", 0.5081, 0.2782, 0.9313], ["O", 0.993, 0.5064, 0.6472], ["O", 0.4393, 0.6156, 0.7656], ["O", 0.1355, 0.7883, 0.8611], ["O", 0.9997, 0.0078, 0.9588], ["Y", 0.1368, 0.4707, 0.6791], ["Y", 0.5975, 0.8109, 0.8732], ["O", 0.169, 0.3515, 0.9592], ["O", 0.1048, 0.315, 0.7739], ["O", 0.8867, 0.6403, 0.8328]]}, "definitions": "The barrier for holes is the channel's valence edge less the insulator's, and that for electrons is the insulator's conduction edge less the channel's. By our own rule, the glass's valence edge passes over one filled level for every 20 anions, which in oxides usually puts it 0.2 to 0.7 eV under the highest, and with nitrogen can put it further. Its conduction edge passes over up to as many empty levels that are spread over fewer than ten atoms.", "run_times": ["r²SCAN and HSE06 on the channel's crystal (4 atoms): 11 s on 16 vCPUs (Intel Xeon).", "melt, quench and vibrations of the glass with PET-MAD, 6 runs (100 atoms): 1,407 to 1,757 s each on 4 vCPUs (AMD EPYC).", "r²SCAN relaxation of the glass in the DFT code, 6 runs (100 atoms): 154 to 314 s each on 16 vCPUs (AMD EPYC).", "levels of the glass in the DFT code, once with HSE06 and twice with dielectric-dependent PBE0, 6 runs (100 atoms): 286 to 358 s each on 16 vCPUs (AMD EPYC, Intel Xeon).", "melt and quench of the insulator on the channel with PET-MAD, 10 runs (282 atoms): 1,292 to 1,798 s each on 16 vCPUs (AMD EPYC, Intel Xeon).", "r²SCAN relaxation of the stack in the DFT code, 10 runs (372 atoms): 326 to 646 s each on 16 vCPUs (AMD EPYC, Intel Xeon)."]}